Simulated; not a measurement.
{"material": "amorphous Zr₃₅Ta₂₈Nb₂₇Ge₁₀ oxide", "nominal_atomic_percent": {"Ge": 3.05, "Nb": 8.24, "O": 69.47, "Ta": 8.55, "Zr": 10.69}, "how_its_cells_were_made": "The learned potential PET-MAD-S 1.6 cooled 6 melts of about 99 atoms (starting temperature 4200 to 4500 K) at 92 to 98 K/ps, with its pressure corrected to DFT's, to 45% of their starting temperature, and then to 300 K in a few ps. VASP, in r²SCAN+rVV10 without spin, then relaxed each glass's atoms and volume at 0 K. Springs kept the hot anions from pairing. So fast a quench leaves more disorder than a real glass has, and the composition may really crystallise or unmix.", "cell": "Number 5 of 6. One cell's values scatter about the glass's.", "atoms_in_the_cell": {"Ge": 3, "Nb": 8, "O": 71, "Ta": 10, "Zr": 10}, "structure": {"method": "A learned potential's quench, last relaxed in r²SCAN+rVV10 by our DFT code.", "cubic_cell_side_angstrom": 11.136, "positions_angstrom": {"Ge": [[3.88, 5.32, 2.67], [3.51, 2.23, 5.73], [1.29, 5.94, 4.29]], "Nb": [[7.21, 6.64, 6.24], [7.11, 10.4, 0.74], [0.93, 9.03, 5.59], [7.11, 9.23, 4.04], [0.06, 2.86, 3.45], [7.65, 9.04, 8.07], [4.52, 5.32, 10.87], [5.5, 2.06, 2.56]], "O": [[6.73, 7.45, 4.52], [1.51, 1.58, 8.17], [10.54, 5.82, 8.81], [0.17, 8.12, 7.07], [8.22, 0.11, 1.95], [4.32, 0.78, 6.28], [7.54, 5.44, 1.4], [10.23, 0.47, 7.23], [9.42, 3.56, 3.03], [0.09, 4.21, 0.75], [8.08, 10.89, 4.72], [9.36, 9.69, 8.83], [5.99, 0.84, 3.79], [4.26, 5.82, 9.0], [1.27, 1.79, 0.12], [10.54, 0.83, 10.03], [6.52, 3.59, 3.27], [10.62, 3.22, 6.9], [5.7, 9.84, 5.61], [5.95, 6.78, 10.49], [5.61, 3.94, 10.65], [1.84, 2.11, 5.35], [7.62, 10.98, 7.5], [0.75, 9.45, 9.72], [2.01, 5.01, 8.21], [10.8, 3.42, 9.58], [9.7, 7.24, 0.71], [6.42, 7.46, 7.84], [6.31, 1.76, 0.92], [2.79, 8.8, 5.08], [4.44, 6.32, 1.37], [0.34, 4.49, 4.4], [7.62, 8.79, 0.16], [1.1, 7.85, 1.63], [8.18, 8.45, 6.4], [10.6, 1.55, 2.02], [8.45, 2.35, 8.59], [3.44, 7.92, 10.64], [0.43, 7.46, 4.15], [2.77, 4.33, 10.91], [6.53, 2.62, 6.0], [6.27, 9.5, 2.47], [4.22, 3.78, 1.8], [10.66, 1.5, 4.62], [5.84, 9.67, 8.77], [3.69, 7.74, 7.44], [9.4, 6.34, 3.2], [4.34, 2.82, 4.29], [1.73, 10.49, 6.55], [8.72, 2.69, 0.35], [3.81, 1.27, 1.92], [5.26, 10.52, 0.1], [3.96, 3.78, 6.54], [3.47, 1.46, 10.41], [8.57, 7.52, 9.12], [8.6, 5.67, 6.95], [2.27, 10.38, 0.3], [2.32, 6.04, 5.7], [5.83, 1.58, 9.01], [5.56, 5.56, 6.52], [3.38, 10.46, 8.68], [7.41, 5.09, 4.87], [0.95, 7.03, 10.21], [10.96, 10.03, 4.59], [4.7, 5.48, 4.14], [7.79, 0.33, 10.29], [2.19, 5.64, 2.83], [10.59, 9.77, 1.89], [8.85, 8.86, 3.35], [1.72, 2.82, 2.5], [8.04, 4.7, 9.78]], "Ta": [[4.75, 0.25, 9.68], [0.41, 1.68, 6.67], [8.2, 4.95, 3.06], [5.7, 4.1, 5.14], [2.83, 2.52, 0.97], [1.8, 8.59, 0.06], [10.38, 7.92, 2.31], [3.4, 5.63, 7.2], [10.54, 2.54, 0.25], [9.09, 0.52, 8.8]], "Zr": [[9.38, 4.29, 8.24], [7.15, 2.67, 10.27], [0.9, 5.0, 10.03], [10.64, 7.91, 8.91], [4.8, 7.92, 9.16], [7.94, 6.55, 10.85], [9.75, 11.04, 3.22], [1.53, 0.29, 9.8], [3.71, 9.79, 6.5], [6.58, 0.6, 5.82]]}}, "density": {"method": "The volume that VASP's r²SCAN+rVV10 gave after the learned potential's quench.", "known_error": "It was 4% from the measured density (root mean square) in 45 oxide glasses and dense films.", "g_per_cm3": 5.79}, "thermal_conductivity": {"method": "Calculated by the harmonic theory of Allen and Feldman, in r²SCAN+rVV10 without spin, by our plane-wave PAW DFT code. That relaxed the cell's atoms again at its volume, to 0.003 eV/Å, and found its force constants by perturbation theory, at 500 eV and Γ. They were interpolated to 4×4×4 wavevectors, with the long-ranged forces of the Born charges. A mode's diffusivity sums its couplings to the others by the heat flux, and we gave that sum's delta function a Gaussian's standard deviation of 1.1 meV, which is four spacings of the lower half of the modes. The modes have Bose–Einstein statistics, and the structure is frozen at every temperature. Anharmonicity, the long free paths of sound waves, any electrons' heat and a film's interfaces are left out.", "known_error": "It usually reads low, and it failed its check on films. For about 55 bulk oxide glasses at room temperature, it gave a median 0.8 of the measured value, and 0.65 to 1.1 for eight in ten. About a quarter of those were measured as diffusivities, which we multiplied by our own heat capacities. For 19 oxide and nitride films the median was 0.8 too, but that range was 0.5 to 1.6, and it predicted the changes between one laboratory's films no better than assuming none. In–Zn and In–Ga–Zn oxides read 0.45 to 0.75, and no oxide of Hf or Zr could be checked. Other temperatures are nearly unchecked, and the cold values can be much lower still, as Si₃N₄'s was at 100 K.", "at_300_k_w_per_m_k": 0.796, "along_x_y_and_z_at_300_k_w_per_m_k": [0.816, 0.817, 0.757], "by_temperature_w_per_m_k": {"100 K": 0.402, "150 K": 0.552, "200 K": 0.66, "250 K": 0.739, "300 K": 0.796, "400 K": 0.872, "500 K": 0.915, "600 K": 0.942}}, "dielectric_response": {"method": "Perturbation theory in r²SCAN+rVV10 by our DFT code, on a shifted 2×2×2 mesh, with the ions' part from the harmonic modes at Γ. One soft mode can dominate that part in a cell.", "known_error": "These weren't themselves checked against measurements. In 356 oxide cells both constants were a median 2% above those of a method in VASP, whose static constant erred by about 25% against measured oxides. That one was 1.6 to 1.8 times too high for five of nine films with much La or Zr, and only 0.4 to 0.6 of the four highest measured constants, those of Nb₂O₅, SrTa₂O₆, LaLuO₃ and a bismuth borate.", "electronic_dielectric_constant": 4.33, "static_dielectric_constant": 20.5, "mean_born_charges_e": {"Ge": 3.75, "Nb": 5.81, "O": -2.43, "Ta": 6.0, "Zr": 5.5}}, "run_times": ["r²SCAN+rVV10 relaxation, perturbation theory with a field and Allen–Feldman sums in our DFT code (102 atoms): 679 s on 16 vCPUs (AMD EPYC)."]}